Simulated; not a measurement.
{"material": "amorphous Si₆₆Mg₂₆La₈ oxide", "nominal_atomic_percent": {"La": 2.96, "Mg": 9.63, "O": 62.96, "Si": 24.44}, "how_its_cells_were_made": "The learned potential PET-MAD-S 1.6 cooled 6 melts of about 100 atoms (starting temperature 3600 to 3900 K) at 80 to 87 K/ps, with its pressure corrected to DFT's, to 45% of their starting temperature, and then to 300 K in a few ps. VASP, in r²SCAN+rVV10 without spin, then relaxed each glass's atoms and volume at 0 K. Springs kept the hot anions from pairing. So fast a quench leaves more disorder than a real glass has, and the composition may really crystallise or unmix.", "cell": "Number 6 of 6. One cell's values scatter about the glass's.", "atoms_in_the_cell": {"La": 4, "Mg": 9, "O": 63, "Si": 24}, "structure": {"method": "A learned potential's quench, last relaxed in r²SCAN+rVV10 by our DFT code.", "cubic_cell_side_angstrom": 11.04, "positions_angstrom": {"La": [[2.48, 8.96, 9.99], [5.74, 5.1, 5.28], [0.39, 9.1, 6.53], [7.1, 8.56, 3.43]], "Mg": [[10.09, 6.15, 5.29], [2.87, 3.8, 2.83], [1.76, 6.88, 3.55], [9.96, 0.58, 4.75], [0.76, 2.33, 1.2], [2.75, 3.4, 6.53], [10.57, 10.94, 10.47], [2.09, 0.73, 4.92], [3.76, 9.04, 3.45]], "O": [[3.23, 10.98, 3.51], [0.49, 1.91, 4.77], [2.24, 5.47, 8.01], [9.19, 7.87, 10.04], [0.87, 3.57, 2.71], [10.07, 10.98, 6.59], [6.65, 7.11, 10.2], [7.4, 3.63, 8.2], [5.96, 1.52, 3.78], [5.78, 1.63, 8.59], [1.12, 0.05, 1.94], [5.42, 0.3, 6.0], [8.25, 2.92, 10.65], [4.29, 6.69, 6.89], [1.77, 4.26, 5.05], [1.08, 10.86, 9.07], [10.89, 6.76, 3.63], [5.49, 10.0, 8.25], [5.47, 9.71, 2.15], [10.05, 1.37, 0.82], [7.99, 1.22, 7.24], [2.54, 8.46, 7.7], [4.71, 4.6, 3.28], [0.59, 6.84, 9.54], [2.77, 5.8, 2.32], [6.19, 4.53, 10.36], [1.94, 8.66, 2.66], [0.49, 10.26, 4.36], [10.36, 9.04, 2.38], [3.69, 2.18, 5.22], [4.57, 9.01, 5.87], [0.05, 6.55, 6.95], [8.5, 7.2, 2.47], [4.78, 7.27, 3.42], [10.24, 1.97, 8.33], [3.4, 10.68, 0.85], [1.78, 2.26, 7.95], [7.56, 1.45, 1.75], [3.52, 0.4, 9.02], [8.59, 2.1, 4.12], [4.36, 4.24, 7.34], [9.2, 10.73, 9.14], [4.48, 8.64, 10.91], [6.93, 7.06, 5.41], [0.05, 4.35, 8.45], [2.77, 2.06, 1.85], [6.15, 2.7, 6.11], [10.14, 4.18, 4.56], [8.07, 10.74, 3.79], [7.84, 7.24, 7.87], [9.3, 8.0, 5.72], [2.41, 7.83, 5.18], [10.66, 6.8, 0.97], [0.29, 9.08, 10.83], [8.57, 5.4, 9.65], [4.28, 6.08, 9.5], [0.89, 2.67, 10.38], [9.06, 3.56, 2.07], [7.68, 4.64, 4.2], [7.17, 9.39, 6.34], [2.17, 11.03, 6.68], [5.08, 6.11, 1.05], [5.63, 11.01, 10.68]], "Si": [[10.67, 7.63, 10.63], [7.48, 1.11, 3.33], [9.38, 0.64, 7.89], [2.75, 0.49, 2.07], [6.83, 2.27, 7.56], [5.52, 6.0, 10.57], [5.68, 9.92, 6.66], [5.14, 0.27, 9.17], [2.13, 0.62, 8.15], [8.76, 2.3, 1.03], [7.86, 7.9, 6.4], [0.67, 5.82, 8.23], [7.62, 4.08, 9.75], [4.36, 6.0, 2.49], [0.44, 2.83, 8.89], [0.73, 9.72, 2.83], [10.08, 7.4, 2.38], [8.05, 6.93, 9.44], [8.81, 3.69, 3.68], [5.21, 1.67, 5.21], [3.84, 5.58, 8.03], [4.89, 9.96, 0.67], [0.59, 3.45, 4.28], [3.4, 7.99, 6.43]]}}, "density": {"method": "The volume that VASP's r²SCAN+rVV10 gave after the learned potential's quench.", "known_error": "It was 4% from the measured density (root mean square) in 45 oxide glasses and dense films.", "g_per_cm3": 3.03}, "thermal_conductivity": {"method": "Calculated by the harmonic theory of Allen and Feldman, in r²SCAN+rVV10 without spin, by our plane-wave PAW DFT code. That relaxed the cell's atoms again at its volume, to 0.003 eV/Å, and found its force constants by perturbation theory, at 500 eV and Γ. They were interpolated to 4×4×4 wavevectors, with the long-ranged forces of the Born charges. A mode's diffusivity sums its couplings to the others by the heat flux, and we gave that sum's delta function a Gaussian's standard deviation of 1.4 meV, which is four spacings of the lower half of the modes. The modes have Bose–Einstein statistics, and the structure is frozen at every temperature. Anharmonicity, the long free paths of sound waves, any electrons' heat and a film's interfaces are left out.", "known_error": "It usually reads low, and it failed its check on films. For about 55 bulk oxide glasses at room temperature, it gave a median 0.8 of the measured value, and 0.65 to 1.1 for eight in ten. About a quarter of those were measured as diffusivities, which we multiplied by our own heat capacities. For 19 oxide and nitride films the median was 0.8 too, but that range was 0.5 to 1.6, and it predicted the changes between one laboratory's films no better than assuming none. In–Zn and In–Ga–Zn oxides read 0.45 to 0.75, and no oxide of Hf or Zr could be checked. Other temperatures are nearly unchecked, and the cold values can be much lower still, as Si₃N₄'s was at 100 K.", "cautions": ["Some of these results are doubtful; see the notes after them."], "at_300_k_w_per_m_k": 0.863, "along_x_y_and_z_at_300_k_w_per_m_k": [0.877, 0.829, 0.883], "by_temperature_w_per_m_k": {"100 K": 0.448, "150 K": 0.613, "200 K": 0.725, "250 K": 0.805, "300 K": 0.863, "400 K": 0.941, "500 K": 0.989, "600 K": 1.02}, "notes_on_the_results": {"cautions": ["In this cell, some interpolated modes away from Γ are imaginary, and are left out."]}}, "dielectric_response": {"method": "Perturbation theory in r²SCAN+rVV10 by our DFT code, on a shifted 2×2×2 mesh, with the ions' part from the harmonic modes at Γ. One soft mode can dominate that part in a cell.", "known_error": "These weren't themselves checked against measurements. In 356 oxide cells both constants were a median 2% above those of a method in VASP, whose static constant erred by about 25% against measured oxides. That one was 1.6 to 1.8 times too high for five of nine films with much La or Zr, and only 0.4 to 0.6 of the four highest measured constants, those of Nb₂O₅, SrTa₂O₆, LaLuO₃ and a bismuth borate.", "electronic_dielectric_constant": 2.57, "static_dielectric_constant": 193.0, "mean_born_charges_e": {"La": 3.82, "Mg": 2.03, "O": -1.74, "Si": 3.18}}, "run_times": ["r²SCAN+rVV10 relaxation, perturbation theory with a field and Allen–Feldman sums in our DFT code (100 atoms): 425 s on 16 vCPUs (AMD EPYC)."]}